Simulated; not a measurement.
{"formula": "Er2O2Se", "space_group": "P-3m1", "property": "Seebeck coefficient against doping and temperature", "of": {"carriers": "electrons"}, "method": {"name": "Boltzmann equation at a constant relaxation time, on HSE06's bands without spin–orbit coupling, as our own script fitted them to its levels and r²SCAN's", "program": "Our DFT code and BoltzTraP2 26.3.1", "known_error": "In our only tests with gaps over 1 eV in r²SCAN, on three oxides and TiCoSb, whose gaps reach 2.2 eV, it fell short of all 14 measured coefficients, typically by a third. Those tests were with spin–orbit coupling."}, "notes": ["BoltzTraP2 interpolated the bands from 201 k-points that symmetry leaves distinct, and misses further points near the edges by about 1 meV.", "Each mass is that of one parabolic band with as many electrons and the same conductivity or Seebeck coefficient.", "The values without an axis are for grains of all orientations side by side.", "While one sign of carrier conducts, the coefficient depends on how the relaxation time changes with energy, and not on its length. The second set of values has scattering in proportion to the density of states, which in doped crystals missed measurements by more, nearly always falling short, and sometimes had the wrong sign.", "The highest power factor is sought among the dopings of 10¹⁷ to 10²¹ per cm³ that give the coefficient the carriers' own sign, and leave the Fermi level within 0.5 eV of the gap.", "Doping only moves the Fermi level in the static crystal's bands, which is crude at 10²¹ per cm³. Phonon drag and polarons are left out, and whether the crystal can be so doped or so heated isn't calculated.", "The remaining notes are on the crystal's structure and ground state.", "Er is calculated as trivalent, with its 4f electrons held in the core, so their moment and levels are left out. Its PAW file is pslibrary's, regenerated with an added f projector that was set by agreement with VASP.", "The gap in r²SCAN is usually too narrow, but the 4f levels that are left out, above all Pr's and Tb's, can really lie inside a wide gap, and make the real one narrower still."], "caution": "Some of these results are doubtful; see the notes after them.", "values": {"net_doping_per_cm3": [1e+18, 1e+19, 1e+20, 1e+21], "seebeck_coefficient_microvolt_per_K": {"300 K": [-500, -306, -134, -36], "600 K": [-598, -400, -211, -70], "900 K": [-653, -455, -262, -101]}, "seebeck_coefficient_with_scattering_by_density_of_states_microvolt_per_K": {"300 K": [-414, -230, -92, -16], "600 K": [-533, -337, -159, -34], "900 K": [-592, -394, -205, -51]}, "seebeck_coefficient_by_axis_microvolt_per_K": {"a": {"300 K": [-502, -307, -134, -35], "600 K": [-598, -400, -211, -68], "900 K": [-652, -455, -261, -98]}, "c": {"300 K": [-498, -304, -133, -37], "600 K": [-597, -400, -212, -72], "900 K": [-655, -457, -264, -106]}}, "conductivity_over_relaxation_time_1e18_per_ohm_m_s": {"300 K": [0.053, 0.52, 5.0, 43], "600 K": [0.049, 0.49, 4.8, 42], "900 K": [0.047, 0.47, 4.6, 40]}, "conductivity_over_relaxation_time_by_axis_1e18_per_ohm_m_s": {"a": {"300 K": [0.056, 0.55, 5.3, 45], "600 K": [0.052, 0.52, 5.1, 44], "900 K": [0.049, 0.49, 4.8, 42]}, "c": {"300 K": [0.047, 0.47, 4.4, 38], "600 K": [0.044, 0.44, 4.3, 38], "900 K": [0.041, 0.41, 4.1, 37]}}, "fermi_level_above_the_conduction_band_bottom_eV": {"300 K": [-0.08, -0.01, 0.07, 0.31], "600 K": [-0.22, -0.1, 0.04, 0.3], "900 K": [-0.38, -0.21, -0.01, 0.28]}, "conductivity_mass_in_electron_masses": {"300 K": [0.53, 0.54, 0.56, 0.66], "600 K": [0.57, 0.57, 0.58, 0.67], "900 K": [0.6, 0.61, 0.62, 0.7]}, "seebeck_mass_in_electron_masses": {"300 K": [1.1, 1.1, 1.1, 1.2], "600 K": [1.1, 1.1, 1.1, 1.2], "900 K": [1.1, 1.2, 1.2, 1.2]}, "highest_power_factor_over_relaxation_time_1e10_W_per_m_K2_s": {"300 K": 9.0, "600 K": 25, "900 K": 43}, "doping_at_that_power_factor_per_cm3": {"300 K": 1e+20, "600 K": 3e+20, "900 K": 5e+20}, "seebeck_coefficient_at_that_power_factor_microvolt_per_K": {"300 K": -131, "600 K": -137, "900 K": -139}, "gap_of_these_bands_eV": 3.14}, "structure": {"cell": {"a": 3.779, "c": 6.724}, "sites": [["Er", "2d", "1/3", "2/3", 0.2918], ["O", "2d", "1/3", "2/3", 0.6253], ["Se", "1a", 0, 0, 0]], "relaxed_in": "r²SCAN", "starting_structure": "a measured one from the Crystallography Open Database"}, "ground_state": {"method": "r²SCAN", "program": "our DFT code", "energy_above_hull_meV_per_atom": 0, "magnetic_order_without_4f_moments": "none"}, "notes_on_the_results": {"notes": ["The bands are r²SCAN's, corrected by a fit to HSE06's own levels at 60 k-points. Near the edges the fit misses a point that is left out of it by about 2 meV, on average.", "The bands have a gap of 3.14 eV, against a gap of 2.55 eV in r²SCAN. The 4f electrons of Er are held in the core. That leaves out their moments, which would scatter the carriers, and their levels, which may lie in the gap and trap them.", "Within 0.3 eV of their bottom, the conduction bands have minima at Γ (one valley) and at K (2 valleys, 0.02 eV higher). Valleys with a barrier of under 15 meV between them count as one.", "These bands leave out spin–orbit coupling, which our DFT code can't give with the PAW files that we made to hold 4f in the core. It would change the coefficient wherever it splits or moves a band's edge. In VASP's r²SCAN, the bands have a gap of 2.38 eV with it, and a gap of 2.55 eV without.", "The remaining notes are on the crystal's structure and ground state.", "An estimate puts this formula's other structure higher. It rests on a stored DFT result in VASP's r²SCAN, shifted by a fit to the scale of our DFT code's r²SCAN. Only the shift depends on a structure that a learned potential relaxed."]}, "run_times": {"this_property": ["Our DFT code, r²SCAN single point with band energies, 6 runs (5 atoms, 144 k-points): from 5 s (bands at 4 k-points) to 10 s (bands at 100 k-points) on 4 vCPUs (Intel Xeon), summing to 48 s.", "Gaussian-process model of a hybrid's correction to the bands, 3 runs: 1 s each on 4 vCPUs (AMD EPYC), summing to 3 s.", "Our DFT code, HSE06 single point with band energies, 2 runs (5 atoms, 75 k-points, light settings): 89 s (bands at 28 k-points) and 1.8 min (bands at 20 k-points) on 16 vCPUs (Intel Xeon).", "BoltzTraP2, band interpolation and Boltzmann transport (5 atoms, 3 bands, 201 irreducible k-points): 5 s on 4 vCPUs (AMD EPYC).", "BoltzTraP2, band interpolation and search for valleys (5 atoms, 3 bands, 201 irreducible k-points): 3 s on 4 vCPUs (AMD EPYC).", "Together these used 56 vCPU-minutes."]}}